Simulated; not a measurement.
{"formula": "KInCl2F2", "space_group": "P4/mmm", "property": "Bader charges", "method": {"name": "r²SCAN, with Bader's analysis of the density", "program": "our DFT code", "known_error": "In our tests on over 100 crystals, our DFT code's and VASP's mean charges of an element differed by 0.01 e in the median, and by about 0.3 e at most, in perchlorates, where our DFT code's match a calculation with all the electrons."}, "notes": ["A Bader charge is not an oxidation state: in a salt it's usually smaller, and in an alloy it also counts how the atoms share the space.", "Our own script averages the atoms' charges, and gives any maximum of the density on a bond between two like atoms of a non-metal or metalloid to those atoms.", "The remaining notes are on the crystal's structure and ground state.", "The gap of a halide in r²SCAN is typically 25 to 35% too narrow, by our tests."], "structure": {"cell": {"a": 4.166, "c": 8.194}, "sites": [["K", "1a", 0, 0, 0], ["In", "1d", 0.5, 0.5, 0.5], ["Cl", "2h", 0.5, 0.5, 0.1977], ["F", "2e", 0, 0.5, 0.5]], "relaxed_in": "r²SCAN", "starting_structure": "a calculated one, made by putting other elements into a structure from the Materials Project or the Crystallography Open Database and relaxing it with the learned potential PET-OMat"}, "values": {"mean_charges_e": {"K": 0.89, "In": 2.09, "Cl": -0.72, "F": -0.78}, "mean_basin_volumes_Å3": {"K": 22.8, "In": 11.8, "Cl": 34.3, "F": 16.6}}, "ground_state": {"method": "r²SCAN", "program": "our DFT code", "energy_above_hull_meV_per_atom": 18, "magnetic_order": "none"}, "notes_on_the_results": {"notes": ["The basins leave out 4% of the cell, where the density is under 0.001 electrons per bohr³."]}, "run_times": {"this_property": ["Our DFT code, r²SCAN single point with Bader charges (6 atoms, 294 k-points): 11 s on 4 vCPUs (Intel Xeon)."]}}